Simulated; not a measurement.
{"formula": "AgZn3InS5", "space_group": "P1", "property": "point defect", "of": {"defect": "Sr on Ag's site", "site": ["Ag", "1a", 0.498, 0.5224, 0.6046]}, "method": {"name": "r²SCAN supercell at one k-point, searched from several starting structures in PBEsol, corrected for its size, and set against HSE06's band edges", "program": "VASP 6.6.1, with our DFT code for the band edges and the permittivity, and pydefect 0.10.1 for the correction", "known_error": "Twenty donors' levels were 0.15 eV from measured ones on average, but the seven deeper than 0.1 eV were 0.4 off and the worst 1.4; formation energies were 0.5 eV off for Schottky and Frenkel pairs, nearly all in halides, and a like calculation of neutral oxygen vacancies was 0.8 eV off."}, "notes": ["Charges from +1 to −1 were calculated, in a supercell of 80 atoms whose images lie 12.2 Å apart. There, at one mean-value k-point, away from Γ, VASP relaxed twelve defect structures with PBEsol, and then, with r²SCAN, the best at each charge that the defect held. A relaxation stops, often at its first step in the second functional, once it is predicted to gain under 4 meV more in the first or 8 meV in the second, and that gain is counted. One that runs out of steps may have up to 50 meV left. The size correction (after Kumagai and Oba) uses a static permittivity of 8.7 to 9.1 by axis. Of two sites it is on the one that is lowest at a charge of +1, by 0.15 eV in PBEsol. Its other charges were started only there, and on another site its levels may differ.", "The remaining notes are on the crystal's structure and ground state.", "r²SCAN puts Cu's and Ag's filled d levels too high, so such a compound's gap is typically 0.6 to 1.1 eV too narrow, and can close."], "caution": "Some of these results are doubtful; see the notes after them.", "structure": {"cell": {"a": 6.433, "b": 6.788, "c": 10.397, "alpha": 70.84, "beta": 89.95, "gamma": 89.91}, "sites": [["Ag", "1a", 0, 0, 0], ["Ag", "1a", 0.498, 0.5224, 0.6046], ["Zn", "1a", 0.0013, 0.1942, 0.5921], ["Zn", "1a", 0.4951, 0.9396, 0.7926], ["Zn", "1a", 0.4966, 0.3366, 0.0077], ["Zn", "1a", 0.496, 0.1272, 0.4069], ["Zn", "1a", 0.9893, 0.3921, 0.2111], ["Zn", "1a", 0.9945, 0.8012, 0.4052], ["In", "1a", 0.4966, 0.7371, 0.1987], ["In", "1a", 0.9962, 0.603, 0.803], ["S", "1a", 0.3585, 0.8151, 0.3969], ["S", "1a", 0.3602, 0.1768, 0.5982], ["S", "1a", 0.3605, 0.3867, 0.2072], ["S", "1a", 0.3802, 0.6019, 0.8181], ["S", "1a", 0.3932, 0.0177, 0.9891], ["S", "1a", 0.8579, 0.9498, 0.785], ["S", "1a", 0.8591, 0.3456, 0.0143], ["S", "1a", 0.8622, 0.1266, 0.4004], ["S", "1a", 0.8807, 0.7168, 0.2165], ["S", "1a", 0.8926, 0.5239, 0.596]], "relaxed_in": "r²SCAN", "starting_structure": "a calculated one from the Materials Project"}, "values": {"host_band_gap_eV": 2.41, "stable_charges": [1, 0], "further_charges_may_be_stable": true, "transition_levels": [{"charges": "+1/0", "above_valence_band_eV": null, "below_conduction_band_eV": null}], "formation_energy_with_fermi_level_at_valence_band_top_eV": {"+1": -0.12, "0": null, "-1": 4.87}, "formation_energy_with_fermi_level_in_mid_gap_eV": 1.09, "growth_for_these_energies": {"favours_the_defect": "most", "chemical_potentials_from_elements_at_0_K_eV": {"Sr": -4.44, "Ag": 0.0}, "in_equilibrium_with": ["the phases into which the crystal would decompose, in its place", "elemental Ag", "solid AgInS₂ from the Materials Project", "solid SrIn₂S₄ from the Materials Project"]}, "unpaired_electrons": {"+1": 0, "0": 1}}, "ground_state": {"method": "r²SCAN", "program": "our DFT code", "energy_above_hull_meV_per_atom": 15, "magnetic_order": "none"}, "notes_on_the_results": {"notes": ["Aligned by the mean electrostatic potential, HSE06's valence-band top lies 0.48 eV below r²SCAN's, and its conduction-band bottom 0.19 eV above r²SCAN's, whose gap is 1.74 eV with the supercell's settings. Unless it is said below, a deep level stays put while those edges move, so its depth changes by that edge's shift.", "It isn't known whether the defect can turn negative.", "At a charge of +1, it has 5 S at 2.77 to 3.30 Å, where Ag had 4 S at 2.53 to 2.57 Å, and lies 0.4 Å off the site. At a charge of 0 the defect has the localised electron. 40% of its orbital is on one In, with 40% in all on three S nearby. The In's 4 bonds to S, of 2.45 to 2.51 Å, lengthen by between 0.13 and 0.20 Å. The In moves 0.28 Å relative to those neighbours.", "At a charge of −1 it or the atoms near it can rearrange, but the best such structure that was found misses being stable by 0.26 eV where it comes nearest: it has 5 S at 2.79 to 3.12 Å, where Ag had 4 S at 2.53 to 2.57 Å, and lies 0.5 Å off the site, and one S atom has moved 1.0 Å towards the defect's site.", "These energies put the crystal 15 meV per atom above its competing phases of other formulas, which is within the functional's error, so it is taken as level with them, which narrows the chemical potentials' range or fixes them.", "At a charge of −1 the extra electrons spread widely from each of the search's usual starting structures that settled in PBEsol, whose conduction band lies too low. So four distorted starting structures were relaxed again at a k-point where that band lies 0.40 eV higher. The lowest structure that kept those electrons localised was relaxed in r²SCAN at the usual k-point, and kept them there too.", "These further numbers aren't settled. The distortion that traps the electron costs 0.75 eV, so that its light would peak at 1.57 eV.", "At a charge of 0 the electron is loosely trapped. In our tests such ones came out up to 1.1 eV deeper than in HSE06, so that charge's energy and levels aren't settled.", "These numbers aren't settled, and are only for information. With the Fermi level at the valence-band top, the formation energy came out at 2.20 eV at a charge of 0. A localised carrier's energy is from an orbital of the distorted cell without it, and moves with its band edge from r²SCAN to HSE06. Counted from the valence-band top, the runs put the level (+1/0) at 2.32 eV.", "With the Fermi level less than 0.12 eV above the valence-band top its energy is below zero, so it would form until it had pushed the Fermi level back.", "Only the nearest neighbours are listed, so longer bonds may be left out. HSE06 often makes so wide a gap too narrow, by a few tenths of an eV or, in the widest, by over 2 eV, so levels may lie further from one edge or both than is given, and one just inside the true gap may be missed. The edges' error also passes into the formation energies of charged states, and of those with a shallow or localised carrier."]}, "run_times": {"this_property": ["Our DFT code, r²SCAN single point (20 atoms, 24 k-points): 15 s on 4 vCPUs (AMD EPYC).", "Our DFT code, HSE06 single point (20 atoms, 24 k-points): 79 s on 32 vCPUs (AMD EPYC).", "Our DFT code, r²SCAN single point with band energies (20 atoms, 54 k-points, bands at 4 k-points): 31 s on 4 vCPUs (AMD EPYC).", "Our DFT code, r²SCAN DFPT Γ-point phonons, permittivity and Born charges with their ground state (20 atoms, 36 k-points, further k-points of its own for the field's response): 11 s on one H100 GPU.", "pydefect, finite-size charge corrections, 19 runs: 1 to 3 s each on 4 vCPUs (AMD EPYC), summing to 38 s.", "Its runs, timed or not, include those on the perfect crystal, and any on an element, but not those behind its hull of competing phases."]}}